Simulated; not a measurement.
{"formula": "AgPH2Se4", "space_group": "P1", "property": "orbital make-up of the electronic states", "method": {"name": "r²SCAN, with Löwdin's projections of the states", "program": "our DFT code", "known_error": "In our tests on 61 crystals, our DFT code and VASP agreed within 0.05 eV on a centre and 1 point on a share nine times in ten, but another choice of orbitals often changes a share by 10 to 60% of itself, and typically moves a centre by 0.1 eV, or by 0.3 for an early metal's d and 0.7 for a metal's p."}, "notes": ["Our DFT code projects the states on free atoms' orbitals, made orthogonal by Löwdin's method, and our own script averages over energy, so counts and shares are approximate.", "A shell's centre is the mean energy of the middle 80% of its filled states, over all its element's atoms, and its marks are the means around their 10% and 90% points. Its count includes its share of the bonds, so a formally empty shell has one too.", "Energies are from the valence-band top, and states are counted down to −12 eV, or −17 for P 3p and Se 4p. A shell may have gaps between its marks, so its centre is a mean and needn't be a level. Weight in a distant band can pull a mark far out, and the centre too.", "The shares of the highest filled and the lowest empty state are means over any states that are degenerate with them. Those within 0.3 eV can differ, since a flatter band nearby can outweigh that state.", "The rest of the states lies in shells that aren't named, such as most elements' outer s, or in no orbital, as between the atoms. Most metals' empty p shells aren't projected on, so their neighbours' counts and shares take in part of that weight.", "These states are calculated without spin–orbit coupling, which would split Se 4p.", "The remaining notes are on the crystal's structure and ground state.", "r²SCAN puts Cu's and Ag's filled d levels too high, so such a compound's gap is typically 0.6 to 1.1 eV too narrow, and can close."], "structure": {"cell": {"a": 5.949, "b": 6.19, "c": 6.582, "alpha": 116.36, "beta": 116.25, "gamma": 90.34}, "sites": [["Ag", "1a", 0, 0, 0], ["P", "1a", 0.7422, 0.2418, 0.505], ["H", "1a", 0.338, 0.0015, 0.5162], ["H", "1a", 0.6525, 0.53, 0.923], ["Se", "1a", 0.1018, 0.2132, 0.7742], ["Se", "1a", 0.4028, 0.899, 0.3025], ["Se", "1a", 0.6054, 0.5785, 0.7087], ["Se", "1a", 0.7462, 0.2946, 0.2055]], "relaxed_in": "r²SCAN", "starting_structure": "a calculated one from the Alexandria database"}, "values": {"filled_shells": {"Ag 4d": {"electrons_per_atom": 9.9, "centre_eV": -3.0, "lower_mark_eV": -4.0, "upper_mark_eV": -1.3}, "P 3p": {"electrons_per_atom": 3.0, "centre_eV": null, "lower_mark_eV": null, "upper_mark_eV": -3.1}, "H 1s": {"electrons_per_atom": 0.6, "centre_eV": -5.47, "lower_mark_eV": -7.0, "upper_mark_eV": -3.5}, "Se 4p": {"electrons_per_atom": 4.4, "centre_eV": -2.7, "lower_mark_eV": -6.2, "upper_mark_eV": -0.4}}, "shares_within_0.3_eV_of_the_valence_band_top_percent": {"Se 4p": 82, "Ag 4d": 13, "P 3p": 1, "the rest": 3}, "shares_within_0.3_eV_of_the_conduction_band_bottom_percent": {"Se 4p": 61, "P 3p": 8, "H 1s": 3, "Ag 4d": 2, "the rest": 27}, "shares_of_the_highest_filled_state_percent": {"Se 4p": 82, "Ag 4d": 13, "P 3p": 1, "the rest": 4}, "shares_of_the_lowest_empty_state_percent": {"Se 4p": 60, "P 3p": 8, "H 1s": 4, "Ag 4d": 1, "the rest": 27}}, "ground_state": {"method": "r²SCAN", "program": "our DFT code", "energy_above_hull_meV_per_atom": 27, "magnetic_order": "none"}, "notes_on_the_results": {"notes": ["Part of P 3p lies far down, among the s bands, which pull its lower mark down to −13.3 eV, and can pull its centre too, which comes out at −6.38 eV, so neither is given as a value."]}, "run_times": {"this_property": ["Our DFT code, r²SCAN single point with density of states (8 atoms, 5×5×5 k-mesh, 11×11×11 k-mesh for the density of states): 60 s on 16 vCPUs (Intel Xeon)."]}}